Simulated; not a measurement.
{"formula": "NiRhP", "space_group": "P-62m", "property": "optical response and colour of a metal", "method": {"name": "r²SCAN", "program": "dft", "known_error": "In our tests on 21 metals, its reflectance near 633 nm missed the measured one by 4 percentage points in the median, but by 19 to 28 in copper, TiN and AuAl₂, and in an earlier test by 38 in VN."}, "notes": ["The spectrum is that of independent particles, without local fields or spin–orbit coupling. The free electrons' damping isn't calculated, but taken as 0.1 eV. The transitions between bands are smeared by 0.1 eV, and their lifetimes, which would smooth peaks and dips, are left out.", "A reflectance is a flat surface's at normal incidence, and the colour is that of its mirror reflection in daylight. They and ε are means over polarisations. The film is free-standing and has that mean ε, and the sunlight is AM1.5G. The sphere is far smaller than the wavelength, and a value for a range is a mean over photon energy.", "The lowest plasmon is taken as the first energy at which ε₁ rises through zero with an ε₂ under 2, or under 5 if that zero is sharp. The strongest peak of energy loss can lie far higher. Over 8 eV ε₁ often grazes zero, so the plasmon can be many eV wide, and another zero could have counted. Its energy hasn't been tested against measurement.", "The remaining notes are on the crystal's structure and ground state.", "A real form can lie above another if it is made at high pressure or temperature. DFT can also misrank two forms, as r²SCAN puts rutile above anatase, and hcp Co above bcc."], "caution": "The crystal's structure or ground state is in some doubt; see the notes after the results.", "values": {"unscreened_plasma_energy_of_free_electrons_eV": 3.02, "least_unscreened_plasma_energy_over_polarisations_eV": 2.89, "polarisation_of_plasmon_and_onset": "none, as they are those of the mean ε", "lowest_plasmon_eV": 22.95, "interband_onset_eV": null, "reflectance_percent": {"450 nm": 45, "550 nm": 51, "633 nm": 56, "650 nm": 57}, "permittivity_at_633_nm": {"ε1": 1.8, "ε2": 24}, "interband_ε2": {"0.5 eV": 30, "0.75 eV": 29, "1 eV": 26, "1.25 eV": 26, "1.5 eV": 27, "2 eV": 23, "3 eV": 16, "5 eV": 8.9}, "colour_CIELAB": {"L*": 77, "a*": 1, "b*": 6, "C*": 6}, "sunlight_absorbed_by_an_opaque_piece_percent": 47, "daylight_through_a_10_nm_film_percent": 23, "width_of_hyperbolic_range_eV": 0.0, "absorption_of_a_small_sphere_in_water_um2_per_um3": {"400 to 700 nm": 14, "700 to 1350 nm": 3.9}, "mean_interband_ε2_from_800_to_2500_nm": 27}, "structure": {"cell": {"a": 5.925, "c": 3.502}, "sites": [["Ni", "3f", 0.2589, 0, 0], ["Rh", "3g", 0.6101, 0, 0.5], ["P", "1b", 0, 0, 0.5], ["P", "2c", "1/3", "2/3", 0]], "relaxed_in": "r²SCAN", "starting_structure": "a calculated one from the Materials Project"}, "ground_state": {"method": "r²SCAN", "program": "dft", "energy_above_hull_meV_per_atom": 71, "magnetic_order": "none"}, "notes_on_the_results": {"notes": ["The DFT code found the electrons' ground state again for the spectrum, with its own PAW datasets, at the structure that an earlier build had relaxed. The spectrum's ε₁ includes, at each photon energy, the part from the empty bands above those that are summed, and from the atoms' cores where their datasets allow that.", "The free electrons' plasma energy is 3.02 eV (3.1 across c and 2.9 along c). The mean ε₁ first rises through zero at 0.52 eV, but with an ε₂ of 36 that is too damped to count as a plasmon. The lowest zero that is sharp, or has little loss, is the plasmon at 22.95 eV.", "The mean ε₂ of the transitions between bands is already over 1 at 0.3 eV, the lowest energy that is looked at, so no onset is given. A clear window, in which it stays under 1 just above the plasmon, is looked for only where the plasmon lies under 5 eV.", "At 633 nm, by axis, ε is 3.8 + 28i across c and −2.1 + 17i along c. Depending on the polarisation, it reflects 57% across c and 53% along c, a contrast of 4 points.", "The absorption of a small sphere of it in water has no strong, clear peak between 0.5 and 5 eV, but rises to 44 μm² per μm³ by 5 eV. The sphere's plasmon needs ε₁ near −3.5 and a small ε₂.", "From 1.72 eV to 2.10 eV, ε₁ is negative for one polarisation and positive for another, and that is the widest of several such stretches. But to count as hyperbolic it has to be larger in size than ε₂ in both, and no such range is 0.05 eV wide. Within that stretch it comes nearest at 1.88 eV, where ε is 6.0 + 30i across c and −2.9 + 20i along c.", "The remaining notes are on the crystal's structure and ground state.", "The crystal lies 71 meV per atom above another structure of this formula, one from the Materials Project in space group P4/nmm."]}, "run_times": {"this_property": ["r²SCAN single point with independent-particle optics (9 atoms, 768 k-points, 67 empty bands, k·p interpolation between the k-points): 60 s on 16 vCPUs (Intel Xeon)."]}}